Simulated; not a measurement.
{"formula": "Sr2RuH6", "space_group": "Fm-3m", "property": "Mössbauer parameters", "of": {"nucleus": "99Ru"}, "method": {"name": "r²SCAN", "program": "dft", "known_error": "In our tests its isomer shifts missed 11 measured ones by 0.06 mm/s on average, of a range of 1.9."}, "notes": ["The parameters are for atoms at rest. Velocities are for the γ ray of 89.4 keV.", "The isomer shift is against Ru metal, from the density at the nucleus by a straight line that is fitted to the measured shifts of 11 sites. Four of those are complex ions, which we calculated in salts of our own choice.", "The remaining notes are on the crystal's structure and ground state.", "The gap in r²SCAN is typically 20 to 30% too narrow, by our tests."], "values": {"sites": {"Ru": {"isomer_shift_mm_per_s": -0.2, "quadrupole_coupling_mm_per_s": 0}}}, "structure": {"cell": {"a": 7.591}, "sites": [["Sr", "8c", 0.25, 0.25, 0.25], ["Ru", "4a", 0, 0, 0], ["H", "24e", 0.2261, 0, 0]], "relaxed_in": "r²SCAN", "starting_structure": "a measured one from the Crystallography Open Database"}, "ground_state": {"method": "r²SCAN", "program": "dft", "energy_above_hull_meV_per_atom": 0, "magnetic_order": "none"}, "notes_on_the_results": {"notes": ["By Löwdin's projections, Ru's d orbitals hold 7.52 electrons. These counts move charge from anions to cations, so they compare only between sites with like neighbours, and to about 0.03 electron."]}, "run_times": {"this_property": ["r²SCAN single point with electric field gradients (9 atoms, 7×7×7 k-mesh): 4 s on 4 vCPUs (AMD EPYC).", "r²SCAN single point (9 atoms, 7×7×7 k-mesh): 4 s on 4 vCPUs (AMD EPYC).", "Together these used 32 vCPU-seconds."]}}